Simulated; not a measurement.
{"formula": "CuGaSnS4", "space_group": "I-4", "property": "surface energy and band edges", "of": {"face": "(0 0 1)", "terminations": ["half a plane of S, with Ga at 1.23 Å beneath it as cut", "half a plane of S, with CuSn at 1.39 Å beneath it as cut"]}, "method": {"name": "r²SCAN on a slab", "program": "dft"}, "notes": ["The cut leaves half of one plane on each side, and a face that ends in a whole plane can have very different values.", "The cut breaks 3.4 Cu–S (2.31 Å), 3.4 Ga–S (2.29 Å) and 3.4 Sn–S (2.43 Å) bonds per nm², for the two new faces together.", "The slab's two sides differ, so its energy and stress are their means, and any pair of numbers is in the order of the terminations.", "The slab is bare and stoichiometric. A learned potential (PET-OMat) chose its cut.", "The values leave out spin–orbit coupling.", "The remaining notes are on the crystal's structure and ground state.", "r²SCAN puts Cu's and Ag's filled d levels too high, so such a compound's gap is typically 0.6 to 1.1 eV too narrow, and can close."], "caution": "Some of these results are doubtful; see the notes after them.", "structure": {"cell": {"a": 5.425, "c": 10.465}, "sites": [["Cu", "2a", 0, 0, 0], ["Ga", "2c", 0, 0.5, 0.25], ["Sn", "2b", 0, 0, 0.5], ["S", "8g", 0.2387, 0.2416, 0.8676]], "relaxed_in": "r²SCAN", "starting_structure": "a calculated one, made by putting other elements into a structure from the Materials Project or the Crystallography Open Database and relaxing it with the learned potential PET-OMat", "slab": {"atoms": 56, "thickness_A": 20.9, "surface_cell": {"a": 5.43, "b": 10.85, "gamma": 90.0}}}, "values": {"mean_surface_energy_J_per_m2": null, "ionisation_energy_eV": null, "electron_affinity_eV": null}, "ground_state": {"method": "r²SCAN", "program": "dft", "energy_above_hull_meV_per_atom": 32, "magnetic_order": "none"}, "notes_on_the_results": {"notes": ["As cut, the slab has an electric field inside, from a polar cut or from charge that passes between its sides, and it wasn't relaxed. Another termination of this face needn't have one. Such a field tilts a slab's levels, and makes its energy depend on its thickness. So its figures are unreliable, and none is given as a value."], "on_the_method": {"known_error": "None applies, since it gives no value."}}, "run_times": {"this_property": ["The learned potential PET-OMat, first guess at the structure, which DFT may not use (7 atoms): 9 s on 4 vCPUs (Intel Xeon).", "The learned potential PET-OMat, screening and relaxations of candidate slabs, 5 runs (at most 128 atoms): from 62 s (1 face) to 7.0 min (13 faces) on 16 vCPUs (AMD EPYC), summing to 14 min.", "r²SCAN single point, 21 runs: from 17 s (35 atoms, 16 k-points, cell with vacuum) to 4.7 min (84 atoms, 48 k-points, cell with vacuum) on 16 vCPUs, summing to 24 min.", "r²SCAN single point, 7 runs: from 8 s (7 atoms, 80 k-points) to 2.5 min (56 atoms, 9 k-points, cell with vacuum) on 4 vCPUs, summing to 4.5 min.", "r²SCAN relaxation in a fixed cell, 6 runs (cell with vacuum): from 29 s (42 atoms, 9 k-points, 6 steps) to 3.1 min (84 atoms, 20 k-points, 7 steps) on 16 vCPUs, summing to 9.5 min.", "r²SCAN relaxation in a fixed cell (56 atoms, 4 k-points, cell with vacuum, 8 steps): 3.9 min on 4 vCPUs (Intel Xeon 6975P-C).", "r²SCAN single point with band energies, 3 runs (cell with vacuum): from 72 s (56 atoms, 16 k-points, bands at 20 k-points) to 3.9 min (84 atoms, 48 k-points, bands at 14 k-points) on 16 vCPUs (AMD EPYC), summing to 6.8 min.", "r²SCAN single point with band energies, 2 runs (7 atoms, bands at 1 k-point): 5 s (4×4×4 k-mesh) and 6 s (5×5×5 k-mesh) on 4 vCPUs (AMD EPYC).", "HSE06 single point with band energies (7 atoms, 5×5×5 k-mesh, bands at 2 k-points): 15 s on 16 vCPUs (AMD EPYC).", "HSE06 single point, 3 runs (cell with vacuum): from 1.9 min (42 atoms, 9 k-points) to 5.9 min (56 atoms, 6 k-points) on 16 vCPUs, summing to 10 min.", "Together these used 18 vCPU-hours.", "These runs were for 6 cuts of its faces together."]}}